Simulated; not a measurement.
{"formula": "Ba2Sr3Si4", "space_group": "P2_1/c", "property": "plasma frequency and Fermi velocity", "method": {"name": "r²SCAN", "program": "The DFT code and BoltzTraP2 26.3.1", "known_error": "In our tests on 28 metals, its plasma frequencies missed the measured ones by 13% in the median and were mostly too high, most of all in the magnets Fe and FeSn, at 1.7 and 2.6 times the measured."}, "notes": ["BoltzTraP2 interpolated the bands from 288 irreducible k-points. The sums over the Fermi surface are at 300 K, without spin–orbit coupling. The plasma frequency is Drude's, unscreened. All electrons are taken to have one mean free path λ, which isn't calculated. Correlations that make electrons heavier are left out.", "These are the figures of the magnetic order that is given, and can change much with that order."], "caution": "The crystal's structure or ground state is in some doubt; see the notes after the results.", "structure": {"cell": {"a": 8.716, "b": 8.439, "c": 8.197, "beta": 103.44}, "sites": [["Ba", "4e", 0.2985, 0.1779, 0.4018], ["Sr", "2a", 0, 0, 0], ["Sr", "4e", 0.2601, 0.6805, 0.2439], ["Si", "4e", 0.0022, 0.6017, 0.8981], ["Si", "4e", 0.4264, 0.5261, 0.6002]], "relaxed_in": "r²SCAN", "starting_structure": "a calculated one from the Alexandria database"}, "values": {"plasma_frequency_eV": 0.84, "rms_fermi_velocity_1e5_m_per_s": 1.42, "resistivity_times_mean_free_path_1e-16_ohm_m2": 108, "lowest_plasma_frequency_eV": 0.7, "highest_plasma_frequency_eV": 1.05, "resistivity_times_mean_free_path_along_best_axis_1e-16_ohm_m2": 74.0, "resistivity_times_mean_free_path_along_worst_axis_1e-16_ohm_m2": 144, "spin_polarisation_of_current_percent": -15}, "ground_state": {"method": "r²SCAN", "program": "dft", "energy_above_hull_meV_per_atom": 27, "magnetic_order": "ferromagnetic", "kind_of_order_is_decided_in_this_method": false}, "notes_on_the_results": {"notes": ["The plasma frequency is 1.05 eV at 2° from [10−1], 0.74 along b and 0.70 at 6° from [101], with a root mean square of 0.84.", "The resistivity times λ is 74.0 × 10⁻¹⁶ Ω m² at 3° from [10−1], 135 along b and 144 at 6° from [101], with a harmonic mean of 108.", "The mean plasma frequency is 0.55 eV for the majority spin and 0.64 eV for the minority spin, which add in squares. In these sums the two spins have 0.19 and 0.25 states per eV and atom, with root-mean-square velocities of 1.41 and 1.43 × 10⁵ m/s. With one relaxation time, the current's spin polarisation is 15%, in favour of the minority spin.", "The remaining notes are on the crystal's structure and ground state.", "DFT often gives a metal weak moments that the real one lacks, so this one's may not be real."]}, "run_times": {"this_property": ["r²SCAN single point with band energies, 5 runs (18 atoms, 150 k-points, spin-polarised): from 37 s (bands at 44 k-points) to 94 s (bands at 320 k-points) on 16 vCPUs (AMD EPYC), summing to 5.6 min.", "BoltzTraP2, band interpolation and Boltzmann transport, 3 runs (18 atoms): from 3 s (14 bands, 44 irreducible k-points) to 5 s (14 bands, 288 irreducible k-points) on 4 vCPUs (Intel Xeon), summing to 11 s.", "Together these used 90 vCPU-minutes."]}}